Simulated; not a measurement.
{"formula": "Zn2SeS", "space_group": "P-4m2", "property": "point defect", "of": {"defect": "F on Se's site"}, "method": {"name": "HSE06 supercell at one k-point, with the atoms held where r²SCAN left them after a search in PBEsol, and corrected for its size", "program": "VASP 6.6.1, with our DFT code for the band gap and the permittivities, and pydefect 0.10.1 for the correction", "known_error": "Twenty donors' levels were 0.13 eV from measured ones on average, but the eight deeper than 0.1 eV were 0.3 off and the worst 1.2."}, "notes": ["Charges from +1 to −1 were calculated, in a supercell of 48 atoms whose images lie 10.3 Å apart. There, at one mean-value k-point, away from Γ, VASP relaxed ten defect structures with PBEsol, and then, with r²SCAN, the best at each charge that the defect held. A relaxation stops, often at its first step in the second functional, once it is predicted to gain under 4 meV more in the first or 8 meV in the second, and that gain is counted. One that runs out of steps may have up to 50 meV left. The size correction (after Kumagai and Oba) uses a static permittivity of 9.0.", "Only the nearest neighbours are listed, so longer bonds may be left out.", "The remaining notes are on the crystal's structure and ground state.", "The gap in r²SCAN is typically 20 to 30% too narrow, by our tests."], "caution": "Some of these results are doubtful; see the notes after them.", "structure": {"cell": {"a": 3.909, "c": 5.527}, "sites": [["Zn", "2g", 0, 0.5, 0.2629], ["Se", "1a", 0, 0, 0], ["S", "1c", 0.5, 0.5, 0.5]], "relaxed_in": "r²SCAN", "starting_structure": "a calculated one from the Materials Project"}, "values": {"host_band_gap_eV": 2.76, "stable_charges": [1, -1], "transition_levels": [{"charges": "+1/-1", "above_valence_band_eV": 2.13, "below_conduction_band_eV": 0.63}]}, "ground_state": {"method": "r²SCAN", "program": "our DFT code", "energy_above_hull_meV_per_atom": 10, "magnetic_order": "none"}, "notes_on_the_results": {"notes": ["VASP then ran HSE06 on four of the defect's structures and on the perfect cell, with the atoms held. Those are the states that were stable in r²SCAN or might become so, and the hybrid hasn't tested any other charge. The valence-band top is the perfect cell's highest level, moved by r²SCAN's step from its k-point to the true top, and the gap of 2.8 eV is HSE06's by our DFT code.", "As the Fermi level rises through the gap, the defect's charge goes from +1 to −1. (+1/−1) lies 2.13 eV above the valence-band top and 0.63 eV below the conduction-band bottom. It takes more than one electron at once (negative U), and there the charge 0 lies 0.35 eV higher.", "Counting from the valence-band top, the study from r²SCAN's energies, in the same gap, has (+1/−1) at 2.00 eV.", "At a charge of +1, it has 2 Zn at 2.00 Å, where Se had 4 Zn at 2.44 Å (of which 2 Zn are now 3.25 to 3.33 Å away), and lies 0.7 Å off the site. At a charge of −1, it has 2 Zn at 1.97 Å, where Se had 4 Zn at 2.44 Å (of which 2 Zn are now 2.95 Å away), and lies 1.2 Å off the site, and 2 Zn atoms have moved 0.7 Å towards the defect's site.", "HSE06 often makes so wide a gap too narrow, by a few tenths of an eV or, in the widest, by over 2 eV, so levels may lie further from one edge or both than is given, and one just inside the true gap may be missed."]}, "run_times": {"this_property": ["Our DFT code, r²SCAN single point (4 atoms, 96 k-points): 10 s on 4 vCPUs (AMD EPYC 7R43).", "Our DFT code, HSE06 single point (4 atoms, 108 k-points): 9 s on 16 vCPUs (Intel Xeon).", "Our DFT code, r²SCAN single point with band energies (4 atoms, 216 k-points, bands at 4 k-points): 4 s on 4 vCPUs (AMD EPYC 9R45).", "Our DFT code, r²SCAN DFPT Γ-point phonons, permittivity and Born charges with their ground state (4 atoms, 245 k-points, further k-points of its own for the field's response): 20 s on 4 vCPUs (AMD EPYC 9R45).", "pydefect, finite-size charge corrections, 14 runs: 2 to 3 s each on 4 vCPUs, summing to 32 s.", "Its runs, timed or not, include those on the perfect crystal, and the semilocal search for the defect's structures."]}}